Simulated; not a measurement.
{"formula": "Cu3Co9O16", "space_group": "Cm", "property": "orbital make-up of the electronic states", "method": {"name": "r²SCAN+U (U = 3 eV on Cu and 2.3 eV on Co), with Löwdin's projections of the states", "program": "our DFT code", "known_error": "In our tests on eleven compounds of Cr to Ni, VASP's U, which acts on other orbitals than our DFT code's, gave the d states 1 to 9 points more of the valence edge, in one made the lowest empty state another band's, and moved the d states' centre up by up to 0.4 eV and the anion's p down by up to 0.6 in the five where those were compared, while another choice of orbitals often changes a share by 10 to 60% of itself."}, "notes": ["Our DFT code projects the states on free atoms' orbitals, made orthogonal by Löwdin's method, and our own script averages over energy, so counts and shares are approximate.", "A shell's centre is the mean energy of the middle 80% of its filled states, over all its element's atoms, and its marks are the means around their 10% and 90% points. Its count includes its share of the bonds, so a formally empty shell has one too.", "What a shell has below the lowest energy that is counted, as in the 2s bands of N, O and F, is left out, so its count can be short.", "Energies are from the valence-band top, and states are counted down to −12 eV. A shell may have gaps between its marks, so its centre is a mean and needn't be a level. Weight in a distant band can pull a mark far out, and the centre too.", "The U lowers the filled states of the shell that it acts on and raises the empty ones, so these figures depend on its size.", "The shares of the highest filled and the lowest empty state are means over any states that are degenerate with them. Those within 0.3 eV can differ, since a flatter band nearby can outweigh that state.", "The rest of the states lies in shells that aren't named, such as most elements' outer s, or in no orbital, as between the atoms. Most metals' empty p shells aren't projected on, so their neighbours' counts and shares take in part of that weight.", "The remaining notes are on the crystal's structure and ground state.", "In our tests on ten oxides and oxychlorides of divalent Cu, the gap in r²SCAN with a U missed measured ones by 0.4 eV on average, and was from 1.0 too narrow to 0.4 too wide.", "r²SCAN+U can choose the wrong magnetic order, or give one to a crystal that really has none.", "Where Cu is beyond divalent, the gap and the moments can be false: r²SCAN with a U gave both to LaCuO₃, whose films are paramagnetic metals (Wang et al., arXiv:2504.07369, 2025).", "With a U, an order of the d orbitals can distort a crystal far more than it really does."], "caution": "The crystal's structure or ground state is in some doubt; see the notes after the results.", "values": {"filled_shells": {"Cu 3d": {"electrons_per_atom": 9.1, "centre_eV": -3.97, "lower_mark_eV": -6.3, "upper_mark_eV": -1.6}, "Co 3d": {"electrons_per_atom": 7.2, "centre_eV": -2.23, "lower_mark_eV": -5.4, "upper_mark_eV": -0.5}, "O 2p": {"electrons_per_atom": 5.0, "centre_eV": -3.72, "lower_mark_eV": -6.3, "upper_mark_eV": -0.8}}, "shares_within_0.3_eV_of_the_valence_band_top_percent": {"Co 3d": 51, "O 2p": 42, "Cu 3d": 6, "the rest": 2}, "shares_within_0.3_eV_of_the_conduction_band_bottom_percent": {"Cu 3d": 56, "O 2p": 30, "Co 3d": 9, "the rest": 4}, "shares_of_the_highest_filled_state_percent": {"Co 3d": 55, "O 2p": 40, "Cu 3d": 3, "the rest": 1}, "shares_of_the_lowest_empty_state_percent": {"Cu 3d": 62, "O 2p": 21, "Co 3d": 13, "the rest": 5}}, "structure": {"cell": {"a": 9.747, "b": 5.793, "c": 9.777, "beta": 106.72}, "sites": [["Cu", "2a", 0, 0, 0], ["Cu", "2a", 0.1221, 0, 0.3762], ["Cu", "2a", 0.3053, 0, 0.9424], ["Co", "2a", 0.0538, 0, 0.6898], ["Co", "2a", 0.4935, 0, 0.5048], ["Co", "2a", 0.5566, 0, 0.194], ["Co", "2a", 0.6169, 0, 0.8811], ["Co", "2a", 0.8066, 0, 0.4425], ["Co", "4b", 0.3041, 0.2501, 0.69], ["Co", "4b", 0.3071, 0.2509, 0.1944], ["O", "2a", 0.1944, 0, 0.5852], ["O", "2a", 0.2, 0, 0.0891], ["O", "2a", 0.4104, 0, 0.7997], ["O", "2a", 0.4192, 0, 0.2977], ["O", "2a", 0.6938, 0, 0.0893], ["O", "2a", 0.7013, 0, 0.5779], ["O", "2a", 0.9112, 0, 0.303], ["O", "2a", 0.9131, 0, 0.7958], ["O", "4b", 0.1795, 0.2217, 0.8069], ["O", "4b", 0.1845, 0.287, 0.3163], ["O", "4b", 0.4261, 0.283, 0.5709], ["O", "4b", 0.4315, 0.22, 0.0753]], "relaxed_in": "r²SCAN+U (U = 3 eV on Cu and 2.3 eV on Co)", "starting_structure": "a calculated one from the Alexandria database"}, "ground_state": {"method": "r²SCAN+U", "program": "our DFT code", "energy_above_hull_meV_per_atom": 18, "magnetic_order": "antiferromagnetic"}, "notes_on_the_results": {"notes": ["The remaining notes are on the crystal's structure and ground state.", "The crystal's relaxation began in space group R3m with 28 atoms in the primitive cell, and didn't keep that symmetry.", "Another structure of this formula, one from the Materials Project in space group C222, lies 12 meV per atom below the crystal.", "The electrons with a U may settle in several states, and this is the lowest that a search found in this cell."]}, "run_times": {"this_property": ["Our DFT code, r²SCAN+U single point with density of states (56 atoms, 45 k-points, 360-point k-mesh for the density of states, spin-polarised): 61 min on 16 vCPUs (Intel Xeon)."]}}